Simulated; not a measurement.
{"formula": "CaVB4", "space_group": "P6/mmm", "property": "magnetic ground state among collinear orders", "method": {"name": "r²SCAN", "program": "dft", "known_error": "On metals of V to Ni other than oxides and halides in our tests, it told rightly whether a magnet has a net moment or is an antiferromagnet in 82 of 96, made strong magnets' net moments 14% too large on average, and gave moments to 13 of 22 that have no magnetic order. Its competing phases and elements may have used any of our builds. Put on one zero, their energies agreed within 0.13 meV per atom in nine of ten, but about one magnetic run in fifty ended in another state."}, "notes": ["The moments are spins alone, and a site's is that within a sphere whose radius is about 0.4 of its atom's shortest bond.", "Plain r²SCAN's moments in the antiferromagnetic metals that we tested were about right where the measured ones are large, but 1 to 2 μB too high where those are about 2 μB or less. Plain r²SCAN also gives moments, small or large, to many metals that have no magnetic order."], "structure": {"cell": {"a": 3.04, "c": 7.225}, "sites": [["Ca", "1a", 0, 0, 0], ["V", "1b", 0, 0, 0.5], ["B", "4h", "1/3", "2/3", 0.2899]], "relaxed_in": "r²SCAN", "starting_structure": "a calculated one from the Open Quantum Materials Database"}, "values": {"magnetic_order": "antiferromagnetic", "kind_of_order_is_decided_in_this_method": false, "net_moment_μB_per_formula_unit": 0.0, "site_moments_μB": {"V": [0.21, -0.21]}}, "ground_state": {"method": "r²SCAN", "program": "dft", "energy_above_hull_meV_per_atom": 81}, "notes_on_the_results": {"notes": ["The magnetic order is undecided, since the lowest states are too close to rank with confidence. The values are for one of them. Spins are opposed in 2/3 of the V–V pairs at 3.04 Å. The spins form alternating (100) layers, 2.6 Å apart. Only some starts reach its moments, and DFT often gives such a metal moments that the real one lacks, so this one's may not be real.", "This is the lowest state found from six collinear starts. With the full k-points, and relaxed only where that promised a gain, this state lies 0.6 meV per V below the state without moments. Relaxing this order promised next to no gain, so its structure is the one to which the parallel start relaxed."]}}